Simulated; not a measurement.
{"material": "amorphous Y₄₃Zr₄₃Hf₁₄ oxide", "nominal_atomic_percent": {"Hf": 5.03, "O": 64.09, "Y": 15.44, "Zr": 15.44}, "how_its_cells_were_made": "The learned potential PET-MAD-S 1.6 cooled 6 melts of about 103 atoms (starting temperature 3700 to 4500 K) at 81 to 300 K/ps, with its pressure corrected to DFT's, to 45% of their starting temperature, and then to 300 K in a few ps. VASP, in r²SCAN+rVV10 without spin, then relaxed each glass's atoms and volume at 0 K. Springs kept the hot anions from pairing. So fast a quench leaves more disorder than a real glass has, and the composition may really crystallise or unmix.", "cell": "Number 1 of 6. One cell's values scatter about the glass's.", "atoms_in_the_cell": {"Hf": 5, "O": 66, "Y": 16, "Zr": 16}, "structure": {"method": "A learned potential's quench, last relaxed in r²SCAN+rVV10 by our DFT code.", "cubic_cell_side_angstrom": 11.147, "positions_angstrom": {"Hf": [[3.84, 0.47, 9.02], [10.74, 6.46, 2.8], [9.12, 11.02, 6.48], [7.27, 5.57, 6.75], [4.47, 8.11, 6.92]], "O": [[10.31, 8.1, 1.48], [5.26, 5.06, 10.57], [6.08, 9.12, 6.37], [10.72, 2.34, 2.8], [0.9, 9.05, 9.42], [5.63, 0.6, 8.41], [7.87, 6.8, 5.16], [3.3, 1.95, 10.35], [5.07, 3.33, 8.26], [6.15, 2.55, 11.12], [7.53, 7.47, 1.08], [8.93, 5.63, 2.83], [0.21, 5.15, 1.42], [3.41, 9.17, 2.24], [4.96, 6.33, 3.1], [6.29, 5.76, 8.53], [6.77, 10.26, 0.13], [8.85, 10.72, 1.97], [2.65, 4.33, 4.41], [9.04, 1.75, 11.1], [10.48, 2.45, 8.66], [0.17, 3.92, 10.38], [1.21, 2.29, 5.23], [2.56, 1.1, 3.29], [8.46, 0.46, 8.41], [9.99, 9.88, 10.54], [8.18, 8.33, 9.79], [4.83, 3.28, 2.81], [10.91, 0.26, 7.44], [4.47, 10.68, 4.61], [3.62, 10.43, 10.75], [0.56, 10.32, 4.99], [1.18, 3.67, 7.55], [7.75, 3.71, 7.94], [5.39, 6.39, 6.23], [8.97, 9.22, 7.46], [4.69, 7.9, 0.39], [5.37, 8.43, 8.89], [0.84, 0.93, 10.39], [1.84, 7.62, 0.33], [2.79, 8.3, 5.72], [3.37, 4.87, 6.64], [6.33, 9.11, 2.88], [2.55, 1.5, 7.82], [0.12, 4.79, 4.01], [6.57, 0.83, 3.59], [10.92, 6.45, 9.72], [3.3, 6.97, 8.28], [7.19, 0.31, 6.19], [0.9, 10.47, 1.9], [4.71, 0.62, 1.64], [8.77, 9.7, 4.88], [3.3, 9.88, 7.99], [0.02, 7.93, 7.11], [1.78, 7.02, 3.23], [8.95, 6.5, 7.57], [6.94, 4.09, 5.36], [9.82, 3.99, 6.35], [8.15, 3.0, 2.35], [2.65, 4.48, 9.73], [10.77, 7.3, 4.62], [9.59, 1.46, 5.23], [8.41, 4.7, 10.44], [2.1, 2.92, 1.38], [4.58, 2.43, 5.5], [2.99, 5.42, 1.02]], "Y": [[10.4, 0.17, 3.4], [1.26, 9.76, 7.11], [4.83, 4.67, 4.59], [4.19, 3.55, 0.68], [6.43, 7.05, 10.35], [2.45, 9.94, 4.0], [1.56, 6.26, 5.29], [3.2, 8.48, 9.82], [2.41, 0.79, 1.0], [9.07, 3.71, 4.18], [7.28, 1.29, 1.42], [6.4, 2.22, 6.88], [6.93, 9.92, 8.42], [9.85, 4.65, 8.66], [9.62, 3.69, 0.92], [7.05, 6.94, 3.07]], "Zr": [[1.3, 5.55, 10.95], [6.73, 3.83, 9.76], [0.51, 9.17, 0.45], [3.4, 7.07, 2.0], [10.14, 8.11, 8.93], [5.09, 9.79, 1.24], [2.75, 2.99, 6.32], [10.89, 2.37, 6.63], [4.59, 1.43, 3.6], [9.38, 7.9, 5.88], [4.2, 5.15, 8.49], [1.34, 3.21, 3.23], [1.5, 2.69, 9.43], [6.48, 10.24, 4.64], [9.99, 0.77, 9.7], [8.44, 9.2, 0.69]]}}, "density": {"method": "The volume that VASP's r²SCAN+rVV10 gave after the learned potential's quench.", "known_error": "It was 4% from the measured density (root mean square) in 45 oxide glasses and dense films.", "g_per_cm3": 5.79}, "thermal_conductivity": {"method": "Calculated by the harmonic theory of Allen and Feldman, in r²SCAN+rVV10 without spin, by our plane-wave PAW DFT code. That relaxed the cell's atoms again at its volume, to 0.003 eV/Å, and found its force constants by perturbation theory, at 500 eV and Γ. They were interpolated to 4×4×4 wavevectors, with the long-ranged forces of the Born charges. A mode's diffusivity sums its couplings to the others by the heat flux, and we gave that sum's delta function a Gaussian's standard deviation of 1 meV, which is four spacings of the lower half of the modes. The modes have Bose–Einstein statistics, and the structure is frozen at every temperature. Anharmonicity, the long free paths of sound waves, any electrons' heat and a film's interfaces are left out.", "known_error": "It usually reads low, and it failed its check on films. For about 55 bulk oxide glasses at room temperature, it gave a median 0.8 of the measured value, and 0.65 to 1.1 for eight in ten. About a quarter of those were measured as diffusivities, which we multiplied by our own heat capacities. For 19 oxide and nitride films the median was 0.8 too, but that range was 0.5 to 1.6, and it predicted the changes between one laboratory's films no better than assuming none. In–Zn and In–Ga–Zn oxides read 0.45 to 0.75, and no oxide of Hf or Zr could be checked. Other temperatures are nearly unchecked, and the cold values can be much lower still, as Si₃N₄'s was at 100 K.", "at_300_k_w_per_m_k": 0.885, "along_x_y_and_z_at_300_k_w_per_m_k": [0.883, 0.859, 0.912], "by_temperature_w_per_m_k": {"100 K": 0.443, "150 K": 0.621, "200 K": 0.743, "250 K": 0.827, "300 K": 0.885, "400 K": 0.954, "500 K": 0.992, "600 K": 1.01}}, "dielectric_response": {"method": "Perturbation theory in r²SCAN+rVV10 by our DFT code, on a shifted 2×2×2 mesh, with the ions' part from the harmonic modes at Γ. One soft mode can dominate that part in a cell.", "known_error": "These weren't themselves checked against measurements. In 356 oxide cells both constants were a median 2% above those of a method in VASP, whose static constant erred by about 25% against measured oxides. That one was 1.6 to 1.8 times too high for five of nine films with much La or Zr, and only 0.4 to 0.6 of the four highest measured constants, those of Nb₂O₅, SrTa₂O₆, LaLuO₃ and a bismuth borate.", "electronic_dielectric_constant": 4.22, "static_dielectric_constant": 21.3, "mean_born_charges_e": {"Hf": 4.78, "O": -2.49, "Y": 3.9, "Zr": 4.89}}, "notes_on_the_results": {"remarks": ["2 of the 6 melts showed Bragg peaks at first, and ended amorphous only when cooled again, faster."]}, "run_times": ["r²SCAN+rVV10 relaxation, perturbation theory with a field and Allen–Feldman sums in our DFT code (103 atoms): 653 s on 16 vCPUs (AMD EPYC)."]}